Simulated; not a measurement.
{"formula": "CsMo3Br3Cl4", "space_group": "P-31c", "property": "orbital make-up of the electronic states", "method": {"name": "r²SCAN+U+rVV10 (U = 2.7 eV on Mo), with Löwdin's projections of the states", "program": "our DFT code", "known_error": "In our tests on eleven compounds of Cr to Ni, VASP's U, which acts on other orbitals than our DFT code's, gave the d states 1 to 9 points more of the valence edge, in one made the lowest empty state another band's, and moved the d states' centre up by up to 0.4 eV and the anion's p down by up to 0.6 in the five where those were compared, while another choice of orbitals often changes a share by 10 to 60% of itself."}, "notes": ["Our DFT code projects the states on free atoms' orbitals, made orthogonal by Löwdin's method, and our own script averages over energy, so counts and shares are approximate.", "A shell's centre is the mean energy of the middle 80% of its filled states, over all its element's atoms, and its marks are the means around their 10% and 90% points. Its count includes its share of the bonds, so a formally empty shell has one too.", "Energies are from the valence-band top, and states are counted down to −17 eV. A shell may have gaps between its marks, so its centre is a mean and needn't be a level. Weight in a distant band can pull a mark far out, and the centre too.", "The U lowers the filled states of the shell that it acts on and raises the empty ones, so these figures depend on its size.", "The shares of the highest filled and the lowest empty state are means over any states that are degenerate with them. Those within 0.3 eV can differ, since a flatter band nearby can outweigh that state.", "The rest of the states lies in shells that aren't named, such as most elements' outer s, or in no orbital, as between the atoms. Most metals' empty p shells aren't projected on, so their neighbours' counts and shares take in part of that weight.", "The empty d shell of Cs isn't projected on, so the other atoms' shares take in part of that weight.", "These states are calculated without spin–orbit coupling, which would split Br 4p and Cs 5p.", "The remaining notes are on the crystal's structure and ground state.", "A U works against bonds between atoms of Mo or W, and favours moments in their place. There are such bonds in this crystal, whose energy above the hull may therefore be much too high, unless the competing phases have them too.", "In our tests on five chlorides and bromides, the gap in r²SCAN with a U was up to 1.5 eV too narrow."], "caution": "The crystal's structure or ground state is in some doubt; see the notes after the results.", "values": {"filled_shells": {"Cs 5p": {"electrons_per_atom": 6.0, "centre_eV": -7.03, "lower_mark_eV": -7.4, "upper_mark_eV": -6.7}, "Mo 4d": {"electrons_per_atom": 5.0, "centre_eV": -2.16, "lower_mark_eV": -5.9, "upper_mark_eV": -0.2}, "Br 4p": {"electrons_per_atom": 5.5, "centre_eV": -1.22, "lower_mark_eV": -2.7, "upper_mark_eV": -0.2}, "Cl 3p": {"electrons_per_atom": 5.2, "centre_eV": -4.08, "lower_mark_eV": -5.3, "upper_mark_eV": -1.9}}, "shares_within_0.3_eV_of_the_valence_band_top_percent": {"Br 4p": 45, "Mo 4d": 41, "Cl 3p": 12, "the rest": 2}, "shares_within_0.3_eV_of_the_conduction_band_bottom_percent": {"Mo 4d": 88, "Cl 3p": 8, "Br 4p": 2, "the rest": 3}, "shares_of_the_highest_filled_state_percent": {"Mo 4d": 45, "Br 4p": 38, "Cl 3p": 15, "the rest": 1}, "shares_of_the_lowest_empty_state_percent": {"Mo 4d": 100}}, "structure": {"cell": {"a": 10.009, "c": 14.715}, "sites": [["Cs", "2b", 0, 0, 0], ["Cs", "2c", "1/3", "2/3", 0.25], ["Mo", "12i", 0.1825, 0.5172, 0.678], ["Br", "12i", 0.043, 0.3525, 0.0838], ["Cl", "4f", "1/3", "2/3", 0.5438], ["Cl", "12i", 0.0472, 0.3759, 0.8205]], "relaxed_in": "r²SCAN+U+rVV10 (U = 2.7 eV on Mo)", "starting_structure": "a calculated one from the Materials Project"}, "ground_state": {"method": "r²SCAN+U+rVV10", "program": "our DFT code", "energy_above_hull_meV_per_atom": 269, "magnetic_order": "none"}, "notes_on_the_results": {"notes": ["The highest energy at which Cs 5p holds most of the states is −6.73 eV, and the next band begins 1.20 eV above that.", "The remaining notes are on the crystal's structure and ground state.", "The crystal's relaxation began in space group P31c with 44 atoms in the primitive cell, and ended within 0.03 Å of the higher symmetry of space group P-31c.", "The lowest calculated mixture of competing phases rests on the fitted energy of Mo, with which that metal's compounds are usually off by 0.1 eV for each of its atoms, and seldom by over 0.3. Alloys and other metal-rich compounds of Mo are left out in r²SCAN+U+rVV10, and one of them might lower the mixture."]}, "run_times": {"this_property": ["Our DFT code, r²SCAN+U+rVV10 single point with density of states (44 atoms, 3×3×3 k-mesh, 196-point k-mesh for the density of states): 5.7 min on 16 vCPUs (AMD EPYC)."]}}